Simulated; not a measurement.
{"formula": "K2NiFe(CN)6", "space_group": "Fm-3m", "property": "orbital make-up of the electronic states", "method": {"name": "r²SCAN, with Löwdin's projections of the states", "program": "our DFT code", "known_error": "In our tests on 61 crystals, our DFT code and VASP agreed within 0.05 eV on a centre and 1 point on a share nine times in ten, but another choice of orbitals often changes a share by 10 to 60% of itself, and typically moves a centre by 0.1 eV, or by 0.3 for an early metal's d and 0.7 for a metal's p."}, "notes": ["Our DFT code projects the states on free atoms' orbitals, made orthogonal by Löwdin's method, and our own script averages over energy, so counts and shares are approximate.", "A shell's centre is the mean energy of the middle 80% of its filled states, over all its element's atoms, and its marks are the means around their 10% and 90% points. Its count includes its share of the bonds, so a formally empty shell has one too.", "What a shell has below the lowest energy that is counted, as in the 2s bands of N, O and F, is left out, so its count can be short.", "Energies are from the valence-band top, and states are counted down to −12 eV, or −17 for K 3p. A shell may have gaps between its marks, so its centre is a mean and needn't be a level. Weight in a distant band can pull a mark far out, and the centre too.", "The shares of the highest filled and the lowest empty state are means over any states that are degenerate with them. Those within 0.3 eV can differ, since a flatter band nearby can outweigh that state.", "The rest of the states lies in shells that aren't named, such as most elements' outer s, or in no orbital, as between the atoms. Most metals' empty p shells aren't projected on, so their neighbours' counts and shares take in part of that weight.", "The remaining notes are on the crystal's structure and ground state.", "r²SCAN can choose the wrong magnetic order, or give one to a crystal that really has none."], "caution": "The crystal's structure or ground state is in some doubt; see the notes after the results.", "structure": {"cell": {"a": 10.159}, "sites": [["K", "8c", 0.25, 0.25, 0.25], ["Ni", "4a", 0, 0, 0], ["Fe", "4b", 0.5, 0.5, 0.5], ["C", "24e", 0.3156, 0, 0], ["N", "24e", 0.2007, 0, 0]], "relaxed_in": "r²SCAN", "starting_structure": "a calculated one from the Materials Project"}, "values": {"filled_shells": {"K 3p": {"electrons_per_atom": 6.0, "centre_eV": -13.85, "lower_mark_eV": -13.9, "upper_mark_eV": -13.8}, "Ni 3d": {"electrons_per_atom": 8.2, "centre_eV": -1.82, "lower_mark_eV": -5.4, "upper_mark_eV": -0.6}, "Fe 3d": {"electrons_per_atom": 6.8, "centre_eV": -1.5, "lower_mark_eV": -5.1, "upper_mark_eV": -0.1}, "C 2p": {"electrons_per_atom": 2.5, "centre_eV": -4.01, "lower_mark_eV": -6.5, "upper_mark_eV": -2.3}, "N 2p": {"electrons_per_atom": 3.8, "centre_eV": -3.97, "lower_mark_eV": -7.0, "upper_mark_eV": -1.5}}, "shares_within_0.3_eV_of_the_valence_band_top_percent": {"Fe 3d": 69, "N 2p": 23, "Ni 3d": 7, "the rest": 1}, "shares_within_0.3_eV_of_the_conduction_band_bottom_percent": {"Ni 3d": 78, "N 2p": 7, "Fe 3d": 2, "C 2p": 1, "the rest": 12}, "shares_of_the_highest_filled_state_percent": {"Fe 3d": 53, "Ni 3d": 29, "N 2p": 17, "the rest": 1}, "shares_of_the_lowest_empty_state_percent": {"Ni 3d": 76, "Fe 3d": 6, "N 2p": 5, "the rest": 13}, "other_spins_edge_below_the_valence_band_top_eV": 0.02, "other_spins_edge_above_the_conduction_band_bottom_eV": 0.99, "top_and_bottom_have_opposite_spins": false}, "ground_state": {"method": "r²SCAN", "program": "our DFT code", "energy_above_hull_meV_per_atom": 87, "magnetic_order": "ferromagnetic", "kind_of_order_is_decided_in_this_method": false}, "notes_on_the_results": {"notes": ["The highest energy at which K 3p holds most of the states is −13.79 eV, and the next band begins 4.35 eV above that.", "The remaining notes are on the crystal's structure and ground state.", "The magnetic order is undecided, since the lowest states are too close to rank with confidence. The spins lie 7.2 Å or more apart and hardly couple, so they would be paramagnetic at all but the lowest temperatures.", "The gap depends on the order: in r²SCAN and on the same k-points, another state, with opposed spins and no net moment, has a gap that is 0.09 eV wider.", "Without a U, the gap in r²SCAN of a compound with moments on an open d shell can be several times too narrow."]}, "run_times": {"this_property": ["Our DFT code, r²SCAN single point with density of states (16 atoms, 5×5×5 k-mesh, 10×10×10 k-mesh for the density of states, spin-polarised): 21 s on 16 vCPUs (AMD EPYC)."]}}